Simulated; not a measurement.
{"step": "Ti(N(CH3)2)(Cp)* → Ti(N(CH3)2)* + (Cp)*", "abbreviations": {"Cp": "cyclopentadienyl, C5H5"}, "face": "C54-TiSi₂(111)", "about": "Part of a network of reactions for the thermal atomic layer deposition of TiSi2 on itself. The slab was cut from the crystal at rev-vdW-DF2's lattice (a = 4.805, b = 8.267, c = 8.541 Å), and is 6.9 Å thick, with its lowest 42% of atoms held and Si outermost. In rev-vdW-DF2 it had the lowest surface energy of 26 endings of 9 low-index faces that aren't polar, each in its smallest cell, at chemical potentials midway between those of the film's equilibria with its two neighbouring solids. In rev-vdW-DF2's tests of this slab with Cl, CO and an adatom, a finer k-mesh than the energies' moved an energy of adsorption by up to 0.01 eV (1.1%), a wider cell (where the site was the same) by 0.006 eV (0.5%), and more held layers by 0.04 eV (3.5%), where the percentages are of those energies' mean size. The film is taken to be this form of the crystal, though it may grow in another, or be amorphous.", "method": "Plane-wave PAW DFT in our DFT code. rev-vdW-DF2 made the structures and vibrations, from starts that learned potentials proposed, and r²SCAN+rVV10, optB88-vdW and RPBE are single points on those structures. optB88-vdW is close kin to rev-vdW-DF2, so their agreement shows little, and RPBE has no dispersion, so it binds large fragments too weakly. A star marks what is adsorbed. Each fragment is alone in its cell on a clean face, where a film that grows is crowded and rough. Energies are electronic, with no zero-point energy unless they say so. The slab is Ti24Si48, with its lowest 30 atoms held, in a cell of 1.36 nm² by 25 Å, with a dipole correction. Its k-mesh is 2×2 shifted for structures and 3×3 for energies, which are extrapolated from a Gaussian smearing of 0.2 eV. Each energy had a search for lower electronic states. rev-vdW-DF2's also tested for a magnet, and the other methods have spin only where it found one. Wavenumbers are with the slab held still, so by the reduced mass the stretch of a bond to one of its atoms is too low, by up to about half where that atom is much the lighter. Reactants and products are each at their lowest found, and apart, from runs that aren't among those timed here. Atoms count as bonded within 1.22 times the sum of their covalent radii plus 0.1 Å, and hollows of different stacking aren't told apart.", "search": "The learned potential PET-MAD began 32 scans, and refined the lowest, which it also tried at 24 other places. Another learned potential climbed from 32 copies of the lowest tops. DFT tried 2 of the lowest paths, and a lower one may exist. Moves between sites and conformers are taken to be faster than the step. One calculator jumped between all these structures, which is the likely cause of any warning on its trajectory's energy.", "known_errors": ["Against 15 barriers of small molecules on Ru, Rh, Ir and NiAl, derived from measurements (three are those of functionals that match molecular beams, one of them RPBE), the mean absolute error was 0.41 eV (46% of the mean size) in rev-vdW-DF2, 0.50 (55%) in r²SCAN+rVV10, 0.35 (39%) in optB88-vdW and 0.16 (18%) in RPBE. On average rev-vdW-DF2 put the 7 from the gas 0.56 eV (77%) too low, the 5 splittings on the surface 0.29 eV (31%) too low and the 3 recombinations 0.28 eV (22%) too high. In rev-vdW-DF2, 29 differences between them of over 0.2 eV (0.87 on average) were 58% off, and 86% had the right sign. So rev-vdW-DF2 missed our pass mark (0.2 eV and 25%, with differences under 50% off and 85% right in sign). RPBE met it. Trends between faces are barely tested. No measured case had a halogen, a precursor or a large ligand, or was on Mo or a silicide.", "In all 26 whole reactions that were checked against tabulated enthalpies (of metal halides, carbonyls and RuO₄), all four methods put the way from the gaseous precursor to the film too far uphill, by a mean 1.6 to 1.9 eV a molecule (47% to 57% of the mean size). Their spread doesn't show this error, and how it's shared among the steps is unknown.", "A random 162 steps were searched again on PET-MAD alone, about three times as hard and from another seed. In rev-vdW-DF2 its top was over 0.1 eV lower (about 14% of a typical barrier) in 24, and that much higher in 11. Only 10 of the lower ones were converged saddles that lead to the products, and those were at most 0.5 eV lower.", "As a test of the program alone, VASP made r²SCAN+rVV10 single points on the same structures for 1099 steps of smaller fragments without spin. Its barriers differed from our DFT code's by a mean 0.004 eV (0.6% of their mean size), and by at most 0.03."], "outcome": "On the lowest proposed path DFT found no saddle, and its products relaxed straight back to the reactants. The path may rise further, so the barrier is a lower bound for it. The top is no stationary point: DFT relaxed it with its reacting coordinates held where PET-MAD's path was highest, and with springs on any other bond within the adsorbate that was about to part.", "top_above_the_reactants_eV": {"rev-vdW-DF2": 1.77, "r²SCAN+rVV10": 1.96, "optB88-vdW": 1.69, "RPBE": 1.79, "range": "0.27 eV, 15% of their mean size (0.27 eV without RPBE)"}, "reaction_energy_eV": {"rev-vdW-DF2": 1.0, "r²SCAN+rVV10": 1.09, "optB88-vdW": 0.95, "RPBE": 0.57, "range": "0.52 eV, 58% of their mean size (0.14 eV without RPBE)", "signs": "agree"}, "rates": {"about": "By transition-state theory, at kT/h over the highest in free energy of the top and the two sides, with no tunnelling, diffusion or count of equivalent paths. Where two fragments meet, a constant is per site, and is to be multiplied by both coverages. The adsorbate's atoms vibrate harmonically on a rigid slab, with imaginary modes and those under 50 cm⁻¹ raised to that, which understates the entropy of what is loosely bound.", "°C": [200, 300, 400], "forward": {"rev-vdW-DF2_zero_point_change_to_the_top_eV": -0.09, "rev-vdW-DF2_prefactor_over_the_top_at_300_°C_per_s": "1.3e+13", "log10_rate_constant_per_s": {"rev-vdW-DF2": [-4.8, -1.6, 0.6], "r²SCAN+rVV10": [-6.9, -3.3, -0.8], "optB88-vdW": [-4.0, -1.0, 1.2], "RPBE": [-5.1, -1.9, 0.4], "range": [2.9, 2.3, 2.0], "range_without_RPBE": [2.9, 2.3, 2.0]}}, "backward": {"rev-vdW-DF2_zero_point_change_to_the_top_eV": -0.03, "rev-vdW-DF2_prefactor_over_the_top_at_300_°C_per_s": "2.1e+11", "log10_rate_constant_per_s": {"rev-vdW-DF2": [3.6, 4.9, 5.9], "r²SCAN+rVV10": [2.4, 4.0, 5.1], "optB88-vdW": [3.7, 5.1, 6.0], "RPBE": [-1.4, 0.8, 2.4], "range": [5.1, 4.3, 3.6], "range_without_RPBE": [1.3, 1.1, 0.9]}}}, "in_rev-vdW-DF2": {"apart": {"Ti(N(CH3)2)(Cp)*": "Ti to 4 Si and 1 Ti; N to 1 Si", "Ti(N(CH3)2)*": "Ti to 4 Si and 2 Ti", "(Cp)*": "C to 1 Ti (×5)"}, "along_the_path": {"before": {"eV_against_the_top_on_the_structures_mesh": -1.78, "parting_Ti1–C15_Å": 2.38, "bonded": "Ti to 4 Si and 1 Ti; N to 1 Si"}, "top": {"eV_against_the_top_on_the_structures_mesh": 0.0, "parting_Ti1–C15_Å": 2.54, "bonded": "Ti to 4 Si and 2 Ti; N to 1 Si"}}, "at_the_top": {"bonds_to_the_slab_Å": {"Ti1–Si(s)": [2.49, 2.69, 2.7, 2.83], "Ti1–Ti(s)": [2.68, 3.29], "N6–Si(s)": [1.94]}, "own_bonds_Å": {"Ti1–N6": 2.17, "C2–N6": 1.48, "N6–C7": 1.48, "C11–C13": 1.42, "Ti1–C15": 2.54, "C13–C15": 1.42, "C15–C17": 1.44, "C11–C19": 1.43, "C17–C19": 1.4}, "bader_charge_e": 0.05, "bader_charges_e": {"Ti1": 1.22, "C2": 0.29, "N6": -1.34, "C7": 0.3, "C11": -0.18, "C13": -0.09, "C15": -0.21, "C17": -0.09, "C19": -0.06}, "work_function_eV": {"clean": 4.68, "with_it": 3.95}, "d_band_centre_of_the_bonded_atoms_when_clean_eV": 1.08, "largest_move_of_a_slab_atom_Å": 0.53, "wavenumbers_cm-1": "43i 64 85 93 123 134 156 159 168 197 211 225 234 268 283 294 396 482 566 568 635 714 738 800 812 831 856 887 984 991 1005 1036 1049 1067 1098 1098 1121 1194 1236 1329 1330 1379 1396 1405 1414 1414 1429 1433 1448 2883 2891 2935 2946 3001 3018 3068 3101 3116 3124 3133", "structure_Å": "Ti1 0.00 0.00 0.84; C2 2.57 0.47 2.56; H3 2.91 -0.44 2.05; H4 2.11 0.19 3.53; H5 3.45 1.11 2.77; N6 1.58 1.20 1.73; C7 1.21 2.44 2.44; H8 0.43 2.98 1.90; H9 2.09 3.10 2.55; H10 0.84 2.20 3.45; C11 -3.80 1.31 2.21; H12 -4.69 1.93 2.32; C13 -2.47 1.74 2.48; H14 -2.16 2.78 2.57; C15 -1.66 0.58 2.67; H16 -0.69 0.61 3.17; C17 -2.51 -0.57 2.55; H18 -2.22 -1.60 2.71; C19 -3.81 -0.12 2.29; H20 -4.69 -0.75 2.18; Ti(s) 0.40 0.01 -1.82; Ti(s) -2.66 -0.66 -0.98; Si(s) 2.01 1.49 -0.14; Si(s) -0.80 -2.22 -0.47; Si(s) -1.63 1.64 -0.11; Si(s) 1.51 -2.26 0.05"}}, "notes_on_the_results": {"doubts": ["(Cp)* moves an atom of the slab by 1.39 Å, so it doesn't simply lie on the face as that was cut."]}, "run_times": ["a search for a fragment's poses with the learned potential PET-MAD (92 atoms): 836 s on 16 vCPUs (AMD EPYC).", "a search for a step's saddles with the learned potential PET-MAD (92 atoms): 3,018 s on 16 vCPUs (AMD EPYC).", "rev-vdW-DF2 search for a saddle and its ends in our DFT code, with the learned potential PET-MAD choosing the steps (92 atoms): 2,450 s on 16 vCPUs (AMD EPYC).", "rev-vdW-DF2 relaxation of a slab in our DFT code (72 atoms): 25 s on 16 vCPUs (AMD EPYC).", "rev-vdW-DF2 single point on a slab in our DFT code, with a search for lower electronic states, 3 runs (72 to 92 atoms): 14 to 538 s each on 16 vCPUs (AMD EPYC).", "r²SCAN+rVV10 single point on a slab in our DFT code, with a search for lower electronic states, 2 runs (72 to 92 atoms): 85 to 189 s each on 16 vCPUs (AMD EPYC).", "optB88-vdW single point on a slab in our DFT code, with a search for lower electronic states, 2 runs (72 to 92 atoms): 27 to 51 s each on 16 vCPUs (AMD EPYC).", "RPBE single point on a slab in our DFT code, with a search for lower electronic states, 2 runs (72 to 92 atoms): 19 to 57 s each on 16 vCPUs (AMD EPYC).", "searches for saddles and their ends with a learned potential, and not DFT (92 atoms): 18 s on one shared H100.", "rev-vdW-DF2 force constants of an adsorbate by finite differences in our DFT code, 4 runs (92 atoms): 425 to 741 s each on 16 vCPUs (AMD EPYC)."]}